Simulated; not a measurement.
{"formula": "BaNiZr2N4", "space_group": "Cmcm", "property": "magnetic ground state among collinear orders", "method": {"name": "r²SCAN", "program": "dft", "known_error": "On metals of V to Ni other than oxides and halides in our tests, it told rightly whether a magnet has a net moment or is an antiferromagnet in 82 of 96, made strong magnets' net moments 14% too large on average, and gave moments to 13 of 22 that have no magnetic order. Its competing phases and elements may have used any of our builds. Put on one zero, their energies agreed within 0.13 meV per atom in nine of ten, but about one magnetic run in fifty ended in another state."}, "notes": ["The moments are spins alone, and a site's is that within a sphere whose radius is about 0.4 of its atom's shortest bond.", "A label such as N2 counts that element's sites, in the structure's order.", "Plain r²SCAN's moments in the antiferromagnetic metals that we tested were about right where the measured ones are large, but 1 to 2 μB too high where those are about 2 μB or less. Plain r²SCAN also gives moments, small or large, to many metals that have no magnetic order."], "caution": "Some of these results are doubtful; see the notes after them.", "values": {"magnetic_order": "antiferromagnetic", "kind_of_order_is_decided_in_this_method": true, "net_moment_μB_per_formula_unit": 0.0, "site_moments_μB": {"Ni": [1.08, -1.08], "N2": [0.24, -0.24], "N3": [0.08, -0.08]}, "list_of_orders": [{"order": "the ground state's order (spins opposed in none of the Ni–Ni pairs at 3.35 Å, none at 5.93 Å and all at 6.20 Å)", "energy_meV_per_magnetic_atom": -52}, {"order": "spins opposed in none of the Ni–Ni pairs at 3.35 Å, all at 5.93 Å and all at 6.20 Å", "energy_meV_per_magnetic_atom": -49}, {"order": "spins opposed in half of the Ni–Ni pairs at 3.35 Å, 1/4 at 5.93 Å and 3/4 at 6.20 Å", "energy_meV_per_magnetic_atom": -35}, {"order": "spins opposed in none of the Ni–Ni pairs at 3.35 Å, none at 5.93 Å and half at 6.20 Å", "energy_meV_per_magnetic_atom": -27}, {"order": "parallel spins", "energy_meV_per_magnetic_atom": 0}, {"order": "spins opposed in all of the Ni–Ni pairs at 3.35 Å, half at 5.93 Å and half at 6.20 Å (0.9 μB on Ni)", "energy_meV_per_magnetic_atom": 19.6}]}, "structure": {"cell": {"a": 3.353, "b": 11.36, "c": 11.431}, "sites": [["Ba", "4c", 0, 0.0975, 0.25], ["Ni", "4c", 0, 0.8279, 0.25], ["Zr", "8f", 0, 0.3639, 0.0515], ["N", "4a", 0, 0, 0], ["N", "4c", 0, 0.4093, 0.25], ["N", "8f", 0, 0.2551, 0.602]], "relaxed_in": "r²SCAN", "starting_structure": "a calculated one from the Alexandria database"}, "ground_state": {"method": "r²SCAN", "program": "dft", "energy_above_hull_meV_per_atom": 37}, "notes_on_the_results": {"notes": ["By their coarse meshes of k-points, the list's energies can be several meV off.", "Spins are parallel out to 5.92 Å, and opposed in all of the Ni–Ni pairs at 6.21 Å and in none at 6.71 Å. The spins form alternating (001) layers, 5.7 Å apart.", "This is the lowest state found from 12 collinear starts. The list's distances and energies, per Ni, are from rougher runs with fewer k-points, on the structure relaxed from parallel spins. With the two compared states relaxed and with the full k-points, this state lies 55 meV per Ni below parallel spins. The list leaves out further states, from −25 up.", "Without a U, r²SCAN may turn an insulating nitride with moments into a metal: in our tests HSE06 opened a gap of over 0.3 eV in 12 of 40 such metals."]}}